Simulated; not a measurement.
{"formula": "Hf2SnC", "space_group": "P6_3/mmc", "property": "core-level shift in X-ray photoemission", "of": {"line": "Hf 4f", "reference": "hafnium, in space group 194"}, "method": {"name": "r²SCAN without spin–orbit coupling, with a core electron lifted to the Fermi level on one atom in a supercell of 72 atoms, and the valence electrons relaxed (ΔSCF). Our own script subtracts the reference crystal's result", "program": "VASP 6.6.1", "known_error": "In our tests on 43 lines of metals it missed the measured shifts by 0.3 eV on average, and Pd's and Pt's in intermetallics were about 0.6 too high."}, "notes": ["A positive shift is a higher binding energy than the reference's. The initial-state part is from the level's depth in the ground state, and the screening part is positive where the hole is screened less well than in the reference. Satellites, vibrations and surfaces are left out.", "The level's depth is from the crystal's own cell, and the screening part from two runs of the supercell with the same settings, with the hole and without. There the hole's atom is a species of its own, and the others may have softer PAW files.", "The reference was calculated at its measured structure."], "structure": {"cell": {"a": 3.329, "c": 14.432}, "sites": [["Hf", "4f", "1/3", "2/3", 0.585], ["Sn", "2c", "1/3", "2/3", 0.25], ["C", "2a", 0, 0, 0]], "relaxed_in": "r²SCAN", "starting_structure": "a calculated one from the Materials Project"}, "values": {"binding_energy_from_the_fermi_level_eV": 14.41, "binding_energy_shift_eV": 0.21, "initial_state_part_eV": 0.03, "screening_part_eV": 0.18, "counted_from": "the Fermi level", "reference_counted_from": "the Fermi level"}, "ground_state": {"method": "r²SCAN", "program": "our DFT code", "energy_above_hull_meV_per_atom": 0, "magnetic_order": "none"}, "run_times": {"this_property": ["VASP, r²SCAN ground state with its core levels, 2 runs: 29 s (2 atoms, 5,733 k-points) and 1.9 min (8 atoms, 900 k-points) on 16 vCPUs (AMD EPYC).", "VASP, r²SCAN ΔSCF core-level binding energy from a ground state and a core-hole run, 2 runs (48 k-points): 8.0 min (36 atoms) and 21 min (72 atoms) on 16 vCPUs (AMD EPYC).", "Together these used 8.4 vCPU-hours.", "Its runs, timed or not, include those on its reference."]}}